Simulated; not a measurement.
{"reaction": "[Ni(H₂O)₆]²⁺ + C₅H₅N ⇌ [Ni(C₅H₅N)(H₂O)₅]²⁺ + H₂O", "what": "Binding of C₅H₅N, to give Ni(II) with 1 × pyridine, at a net charge of +2", "ligand": {"name": "pyridine", "as_a_neutral_molecule": "C₅H₅N", "SMILES_without_its_movable_protons,_and_with_its_donors_numbered": "c1cccc[n:1]1"}, "about": "An equilibrium in water at 25 °C and infinite dilution, of the sort that decides what wet etches, cleans and polishes dissolve and keep in solution. A complex here has one central atom, and is given in its lowest form found, with whatever number of bound waters that has. Ions and ligands are crossed to fill series, so many of these species would really precipitate, polymerise or react further, or form too slowly to be seen, and none of that is considered.", "series": ["Binding of C₅H₅N, to give M(II) with 1 × pyridine, at a net charge of +2", "Binding of L, with a charge of 0, to give Ni(II) with 1 × L, at a net charge of +2", "Binding of C₅H₅N, to give Ni(II) with n × pyridine, at a net charge of +2"], "method": {"solvent": "There are two models of the water, both inside a continuum. The fuller one gives each solute 12 explicit outer waters, beyond any that are bound to its centre. The other has no outer waters. The continuum has no hydrogen bonds, and hydrates small or highly charged ions too weakly, so without outer waters a reaction that neutralises charge is often too favourable by many powers of ten.", "structures": "The learned potential OrbMol-v2, with a cheap continuum and corrections from DFT, searched the number of bound waters, the donors, the protons' places, the shape and the conformation. The lowest forms were then relaxed in B3LYP-D4 by PySCF, in C-PCM water with SMD's radii, with def2-SVP on H to F, def2-TZVP on heavier atoms (less the main groups' f functions), and diffuse functions on N, chalcogens and halogens. They were ranked by their free energy in ωB97M-V, the main method, less 8 kJ/mol for each bound water, which is our estimate of its gain from outer waters. The lowest was given outer waters, as were any close second and any likely form with one or two more bound waters, which may last only among outer ones. The lowest of those was then taken, by that method and the potential's vibrations, or by DFT's own where those were in doubt. It's used in every method. The model with no outer waters uses the form from which that cluster was begun, which needn't be its own lowest. Except under its clusters, a species is described below as it is with no outer waters.", "outer_waters": "The learned potential searched about 250 arrangements of the outer waters on that form, and B3LYP-D4 relaxed the whole of the likeliest cluster in which the solute keeps its protons and ligands. Its vibrations are from one-sided differences of DFT's forces, less the potential's estimate of their anharmonic error. A solute X has the chemical potential of X(H₂O)₁₂, less that of (H₂O)₁₂ at a twelfth of the liquid's concentration. One minimum so stands for the liquid's many arrangements. Bound waters may come off as it relaxes, which leaves more than 12 outer ones, and those further ones are subtracted at water's own chemical potential. The solute's conformation isn't searched again among the waters, so it may keep an inner hydrogen bond that they would really open. A free ligand, or an ion with only water's ligands, usually has the mean of two or three independent searches. Any CCSD(T) value with outer waters is ωB97M-V's, plus what CCSD(T) changes in the reaction without them, in which each proton is for this counted as H₃O⁺ less H₂O. There is none if a species has another form among the waters.", "free_energies": "All methods share the terms for nuclear motion: a rigid rotor with B3LYP-D4's unscaled harmonic vibrations, from differences of its forces, with Grimme's free-rotor entropy for modes under about 100 cm⁻¹. Small imaginary wavenumbers, which waters' nearly free turns often give, count as real. The terms include the spin's multiplicity and the symmetry number, which for a complex and its clusters is that of its donors on the nearest ideal polyhedron, halved if it's chiral and its ligand isn't. A linear complex has the whole molecule's, if that is larger. Other forms, conformers and orbital degeneracy aren't counted. Solutes are at 1 mol/L, and water is the pure liquid.", "energies": "Final energies are single points by PySCF, in the def2-TZVPD basis with density fitting, in SMD's continuum of water at 25 °C, with SMD18's radii for Br and I and at least 2 Å for each metal. Elements past Kr have def2's scalar-relativistic core potentials, and there is no other relativity, no spin–orbit coupling and no counterpoise correction. The second continuum is C-PCM, with 1.2 times the van der Waals radii (1.32 Å for H, and at least 2.4 Å for metals) and no surface tensions. The values in a vacuum are on the same structures. There most ions with two or more negative charges don't bind their last electrons, which only the basis holds in. Open shells are unrestricted. Several fillings of the centre's open shell were tried where its levels lie close. ", "water": "With outer waters, a water molecule's chemical potential is the step from (H₂O)₁₂ to (H₂O)₁₃, by the means of about 16 searches of each. Without them, it's that of one molecule in the continuum, at 55.34 mol/L.", "properties": "Charges, spins and Wiberg's bond orders are of ωB97M-V's orbitals in SMD, in intrinsic atomic orbitals that are built on the free atoms' Hartree–Fock orbitals. The frontier levels are that calculation's too, where the lowest empty one is often a diffuse state, and the dipole is about the centre of mass.", "tests": "Of 464 species that were searched again with twice the starts, 13 came out over 14 kJ/mol lower with outer waters, which is 2.5 powers of ten in a constant, and 13 as much higher. The largest fall was 25 kJ/mol. Of 925 searches of outer waters on ions that had several, 1 ended over 25 kJ/mol above their middle one, or the lower of two. Such a stray is left out, but wouldn't be noticed in a complex with a ligand, which nearly always has only one. In 189 reactions with no outer waters, ωB97M-V/def2-QZVPPD was 2.9 kJ/mol from the main method on average (4.2% of their free energies' mean size). In 189 reactions with no outer waters, ωB97M-V by Psi4 was 0.9 kJ/mol from the main method on average (1.3% of their free energies' mean size).", "runs": "The runs below include those on rival forms, whose warnings needn't apply to the forms that are used."}, "results": [{"model": "with 12 outer waters", "equation": "[Ni(H₂O)₆]²⁺ + C₅H₅N ⇌ [Ni(C₅H₅N)(H₂O)₅]²⁺ + H₂O", "known_error": "Against 553 binding constants that were measured, or follow from measured constants, ωB97M-V's values with 12 outer waters were 2.5 powers of ten off on average (50% of their mean size), with a mean error of +1.8. The other methods' average misses were: PBE0-D3(BJ) 3.3, r²SCAN-D4 2.9, CCSD(T) 2.5 (on 131). Between like-charged cases that differ only in the ion or the ligand, the 2741 changes were off by 67% of their measured mean size, and 92% of the 1754 of a power of ten or more had the right sign. Within one oxidation state, the 2708 changes were off by 67% of their measured mean size, and 92% of the 1736 of a power of ten or more had the right sign. The check of ωB97M-V, whose marks were 2 powers of ten, 50% and 85%, was missed. For the 270 with a ligand that we class, like this one, as binding by one donor, the mean error was +0.3, with a standard deviation of 1.9. For the 78 with this case's charges, the mean error was +2.4, with a standard deviation of 1.8. For the 43 with this ion, the mean error was +3.4, with a standard deviation of 2.5. Too few have this ligand to give an error for those.", "scatter": "Independent searches of one solute's outer waters scatter by about 6 kJ/mol, which here is a standard deviation of about 1.3 in the value.", "log₁₀ K of binding": {"ωB97M-V": 6.0, "PBE0-D3(BJ)": 6.9, "r²SCAN-D4": 6.8}, "agreement": "The 3 methods agree in sign, and span 0.9, or 15% of ωB97M-V's value. They share the structures and the model of the water, whose errors aren't in that spread."}, {"model": "with no outer waters", "equation": "[Ni(H₂O)₆]²⁺ + C₅H₅N ⇌ [Ni(C₅H₅N)(H₂O)₅]²⁺ + H₂O", "known_error": "Against 553 binding constants that were measured, or follow from measured constants, ωB97M-V's values with no outer waters were 9.3 powers of ten off on average (185% of their mean size), with a mean error of +9.3. The other methods' average misses were: PBE0-D3(BJ) 10.0, r²SCAN-D4 10.1, LC-ωPBE-D3(BJ) 10.4, CCSD(T) 9.1 (on 188). Between like-charged cases that differ only in the ion or the ligand, the 2741 changes were off by 121% of their measured mean size, and 93% of the 1754 of a power of ten or more had the right sign. Within one oxidation state, the 2708 changes were off by 120% of their measured mean size, and 93% of the 1736 of a power of ten or more had the right sign. The check of ωB97M-V, whose marks were 2 powers of ten, 50% and 85%, was missed. For the 270 with a ligand that we class, like this one, as binding by one donor, the mean error was +6.9, with a standard deviation of 5.1. For the 78 with this case's charges, the mean error was +4.3, with a standard deviation of 3.5. For the 43 with this ion, the mean error was +9.3, with a standard deviation of 5.4. Too few have this ligand to give an error for those.", "log₁₀ K of binding": {"ωB97M-V": 3.3, "PBE0-D3(BJ)": 3.9, "r²SCAN-D4": 3.9, "LC-ωPBE-D3(BJ)": 4.8}, "agreement": "The 4 methods agree in sign, and span 1.5, or 45% of ωB97M-V's value. They share the structures and the model of the water, whose errors aren't in that spread.", "in_another_continuum": {"ωB97M-V in C-PCM": 4.1}}], "free_energy's_parts_kJ_per_mol": {"ωB97M-V energy in a vacuum": -123.2, "ωB97M-V SMD solvation": 85.7, "B3LYP-D4 nuclear motion, with spin and symmetry": 18.6, "total with no outer waters": -18.8, "ωB97M-V change to the model with outer waters": -15.7, "total with 12 outer waters": -34.5}, "species": [{"species": "[Ni(H₂O)₆]²⁺", "spin": "triplet", "spins_tried": ["triplet"], "ωB97M-V_⟨S²⟩": 2.003, "coordination_number": 6, "shape": "octahedral", "bonds_to_the_centre": [{"donor": "H₂O", "B3LYP-D4_lengths_Å": [2.083, 2.084, 2.085, 2.086, 2.086, 2.088], "ωB97M-V_bond_orders": [0.17, 0.17, 0.17, 0.17, 0.17, 0.16]}], "ωB97M-V_charges_e": {"Ni": 1.42, "H₂O, on average": 0.1}, "ωB97M-V_spin_on_the_centre": 1.78, "most_positive_proton": {"on": "O", "ωB97M-V_charge_e": 0.436, "B3LYP-D4_bond_length_Å": 0.972}, "ωB97M-V_levels_eV": {"highest filled": -11.33, "lowest empty": 0.349}, "ωB97M-V_dipole_D": 3.65, "ωB97M-V_SMD_solvation_energy_kJ_per_mol": -916.6, "B3LYP-D4_zero_point_energy_kJ_per_mol": 390.5, "B3LYP-D4_symmetric_stretch_of_the_bonds_to_the_centre_cm⁻¹": 361, "symmetry_number": 24, "searched": {"relaxations by the learned potential": 264, "constitutions ranked by DFT": 7, "forms that DFT began to relax": 5}, "its_clusters_with_outer_waters": [{"hydrogen_bonds_given_to_the_outer_waters": 12, "hydrogen_bonds_taken_from_them": 6, "ωB97M-V_charge_on_them_e": 0.51, "B3LYP-D4_bonds_to_the_centre_Å": {"H₂O": [2.1, 2.103, 2.104, 2.112, 2.113, 2.114]}, "ωB97M-V_chemical_potential_less_that_with_no_outer_waters_kJ_per_mol": -19.2}, {"hydrogen_bonds_given_to_the_outer_waters": 12, "hydrogen_bonds_taken_from_them": 5, "ωB97M-V_charge_on_them_e": 0.55, "B3LYP-D4_bonds_to_the_centre_Å": {"H₂O": [2.098, 2.099, 2.101, 2.102, 2.119, 2.124]}, "ωB97M-V_chemical_potential_less_that_with_no_outer_waters_kJ_per_mol": -19.9}, {"hydrogen_bonds_given_to_the_outer_waters": 12, "hydrogen_bonds_taken_from_them": 5, "ωB97M-V_charge_on_them_e": 0.56, "B3LYP-D4_bonds_to_the_centre_Å": {"H₂O": [2.079, 2.094, 2.108, 2.108, 2.121, 2.14]}, "ωB97M-V_chemical_potential_less_that_with_no_outer_waters_kJ_per_mol": -19.3}]}, {"species": "C₅H₅N", "spin": "singlet", "ωB97M-V_most_negative_donor's_charge_e": -0.41, "ωB97M-V_levels_eV": {"highest filled": -9.622, "lowest empty": 1.202}, "ωB97M-V_dipole_D": 3.32, "ωB97M-V_SMD_solvation_energy_kJ_per_mol": -19.4, "B3LYP-D4_zero_point_energy_kJ_per_mol": 232.2, "symmetry_number": 2, "searched": {"relaxations by the learned potential": 88, "constitutions ranked by DFT": 1, "forms that DFT began to relax": 1}, "its_clusters_with_outer_waters": [{"hydrogen_bonds_given_to_the_outer_waters": 0, "hydrogen_bonds_taken_from_them": 1, "ωB97M-V_charge_on_them_e": -0.12, "ωB97M-V_chemical_potential_less_that_with_no_outer_waters_kJ_per_mol": 17.3}, {"hydrogen_bonds_given_to_the_outer_waters": 0, "hydrogen_bonds_taken_from_them": 1, "ωB97M-V_charge_on_them_e": -0.11, "ωB97M-V_chemical_potential_less_that_with_no_outer_waters_kJ_per_mol": 18.2}, {"hydrogen_bonds_given_to_the_outer_waters": 0, "hydrogen_bonds_taken_from_them": 2, "ωB97M-V_charge_on_them_e": -0.12, "ωB97M-V_chemical_potential_less_that_with_no_outer_waters_kJ_per_mol": 18.0}]}, {"species": "[Ni(C₅H₅N)(H₂O)₅]²⁺", "spin": "triplet", "spins_tried": ["triplet"], "ωB97M-V_⟨S²⟩": 2.003, "coordination_number": 6, "shape": "octahedral", "opposite_each_other": ["H₂O and H₂O", "H₂O and H₂O", "H₂O and ring N of C₅H₅N"], "bonds_to_the_centre": [{"donor": "ring N of C₅H₅N", "B3LYP-D4_lengths_Å": [2.059], "ωB97M-V_bond_orders": [0.24]}, {"donor": "H₂O", "B3LYP-D4_lengths_Å": [2.1, 2.1, 2.103, 2.104, 2.11], "ωB97M-V_bond_orders": [0.16, 0.16, 0.16, 0.16, 0.15]}], "ωB97M-V_charges_e": {"Ni": 1.39, "C₅H₅N": 0.14, "H₂O, on average": 0.09}, "ωB97M-V_spin_on_the_centre": 1.77, "most_positive_proton": {"on": "O", "ωB97M-V_charge_e": 0.435, "B3LYP-D4_bond_length_Å": 0.971}, "ωB97M-V_levels_eV": {"highest filled": -10.031, "lowest empty": 0.439}, "ωB97M-V_dipole_D": 4.56, "ωB97M-V_SMD_solvation_energy_kJ_per_mol": -819.4, "B3LYP-D4_zero_point_energy_kJ_per_mol": 565.6, "symmetry_number": 4, "searched": {"relaxations by the learned potential": 176, "constitutions ranked by DFT": 4, "forms that DFT began to relax": 7}, "B3LYP-D4_harmonic_wavenumbers_cm⁻¹": "28 59 64 82 100 118 128 139 144 150 154 164 176 182 188 207 208 211 269 294 335 341 347 403 443 445 454 472 495 502 587 590 599 610 627 652 664 711 779 894 976 1017 1044 1046 1053 1085 1097 1150 1230 1326 1377 1477 1516 1576 1587 1588 1589 1593 1630 1662 3200 3212 3215 3222 3226 3746 3749 3750 3751 3752 3820 3822 3823 3823 3828", "B3LYP-D4_atoms_Å": "Ni 0.000 0.000 0.000; C 0.322 2.529 1.534; C 0.272 3.411 2.610; C -0.244 2.959 3.827; C -0.692 1.639 3.921; C -0.605 0.820 2.798; N -0.108 1.257 1.627; H 0.716 2.843 0.566; H 0.634 4.433 2.489; H -0.297 3.627 4.690; H -1.103 1.242 4.850; H -0.943 -0.217 2.831; O -0.698 1.449 -1.355; O -1.962 -0.689 0.294; O 1.972 0.593 -0.412; O 0.714 -1.631 1.121; O 0.163 -1.269 -1.677; H -2.589 -0.028 0.630; H 2.540 0.719 0.366; H -1.425 1.994 -1.012; H 0.080 -2.214 -1.471; H 0.021 -2.061 1.649; H -0.008 2.082 -1.614; H -0.491 -1.098 -2.375; H 2.439 -0.050 -0.970; H 1.407 -1.396 1.760; H -2.368 -1.037 -0.518", "its_clusters_with_outer_waters": [{"hydrogen_bonds_given_to_the_outer_waters": 10, "hydrogen_bonds_taken_from_them": 5, "ωB97M-V_charge_on_them_e": 0.42, "B3LYP-D4_bonds_to_the_centre_Å": {"ring N of C₅H₅N": [2.076], "H₂O": [2.102, 2.111, 2.119, 2.126, 2.135]}, "ωB97M-V_chemical_potential_less_that_with_no_outer_waters_kJ_per_mol": -26.4}], "the_first_cluster's_B3LYP-D4_atoms_Å": "Ni 0.000 0.000 0.000; C 0.114 2.749 1.158; C 0.058 3.767 2.107; C -0.270 3.440 3.425; C -0.529 2.105 3.742; C -0.453 1.149 2.732; N -0.139 1.465 1.465; H 0.369 2.964 0.120; H 0.270 4.795 1.811; H -0.323 4.215 4.194; H -0.789 1.800 4.756; H -0.649 0.097 2.940; O -0.971 1.210 -1.418; O -1.846 -0.839 0.588; O 1.921 0.756 -0.509; O 1.065 -1.325 1.291; O 0.119 -1.435 -1.555; H -2.520 -0.161 0.877; H 2.408 0.857 0.339; H -1.633 1.854 -1.056; H 0.766 -2.147 -1.343; H 0.457 -1.775 1.929; H -0.307 1.746 -1.914; H -0.757 -1.868 -1.696; H 2.473 0.134 -1.059; H 1.713 -0.792 1.804; H -2.250 -1.333 -0.163; O -2.700 0.102 -3.271; H -2.213 -0.006 -4.125; H -2.030 0.481 -2.653; O 2.171 -2.956 -0.612; H 1.905 -2.528 0.234; H 2.223 -3.908 -0.442; O 1.191 2.325 -2.619; H 1.417 3.253 -2.778; H 1.677 2.045 -1.812; O -3.568 1.044 1.382; H -3.446 1.747 0.698; H -4.503 0.793 1.328; O -2.996 2.804 -0.619; H -2.890 3.758 -0.488; H -3.585 2.688 -1.412; O 2.890 0.586 2.102; H 3.814 0.414 2.340; H 2.579 1.248 2.740; O -2.508 -2.111 -1.740; H -2.736 -1.412 -2.405; H -2.992 -2.914 -1.983; O -4.408 2.211 -2.853; H -3.878 1.413 -3.103; H -5.306 1.883 -2.694; O 3.349 -0.898 -2.093; H 3.066 -1.744 -1.687; H 2.764 -0.784 -2.869; O 1.111 -0.227 -3.847; H 0.686 -0.652 -3.066; H 1.186 0.715 -3.588; O -0.990 -2.432 2.664; H -1.484 -1.965 1.950; H -1.118 -3.377 2.492; O -1.101 -0.159 -5.498; H -0.258 -0.222 -4.983; H -1.174 -1.003 -5.968"}], "run_times": ["a search by a learned potential (OrbMol-v2, with a cheap continuum), with single points by B3LYP-D4 in C-PCM water in PySCF, 3 runs (3 to 19 atoms): 18 to 114 s each on 8 vCPUs (AMD EPYC, Intel Xeon).", "relaxation of the likeliest forms by B3LYP-D4 in C-PCM water, in PySCF (19 atoms): 481 s on 8 vCPUs (AMD EPYC).", "a search by a learned potential (OrbMol-v2, with a cheap continuum), with single points and forces by B3LYP-D4 in C-PCM water in PySCF, 2 runs (19 to 27 atoms): 189 to 601 s each on 8 vCPUs (AMD EPYC).", "relaxation of the likeliest forms by B3LYP-D4 in C-PCM water, in PySCF, 2 runs (3 to 11 atoms): 17 to 36 s each on 4 vCPUs (AMD EPYC).", "vibrations by B3LYP-D4 in C-PCM water, in PySCF, 2 runs (3 to 11 atoms): 5 to 100 s each on 4 vCPUs (AMD EPYC, Intel Xeon).", "def2-TZVPD single points in PySCF, in four functionals in SMD water, and in ωB97M-V also in C-PCM and a vacuum, 10 runs (3 to 27 atoms): 11 to 1,778 s each on 4 vCPUs (AMD EPYC).", "vibrations by B3LYP-D4 in C-PCM water, in PySCF, 2 runs (19 to 27 atoms): 258 to 1,578 s each on 16 vCPUs (AMD EPYC, Intel Xeon).", "a search of outer waters by a learned potential (OrbMol-v2, with a cheap continuum), 7 runs (47 to 63 atoms): 633 to 1,406 s each on 32 vCPUs (AMD EPYC, Intel Xeon).", "relaxation with outer waters by B3LYP-D4 in C-PCM water, in PySCF, 6 runs (47 to 55 atoms): 765 to 1,534 s each on 16 vCPUs (AMD EPYC, Intel Xeon).", "vibrations with outer waters by B3LYP-D4 in C-PCM water, in PySCF, 17 runs (47 to 63 atoms): 1,413 to 2,399 s each on 32 vCPUs (AMD EPYC, Intel Xeon).", "def2-TZVPD single points in PySCF, in three functionals in SMD water, 6 runs (47 to 55 atoms): 808 to 1,486 s each on 16 vCPUs (AMD EPYC, Intel Xeon).", "relaxation of the likeliest forms by B3LYP-D4 in C-PCM water, in PySCF (27 atoms): 934 s on 16 vCPUs (Intel Xeon).", "relaxation with outer waters by B3LYP-D4 in C-PCM water, in PySCF (63 atoms): 1,174 s on 32 vCPUs (AMD EPYC).", "def2-TZVPD single points in PySCF, in three functionals in SMD water (63 atoms): 1,294 s on 32 vCPUs (AMD EPYC)."]}